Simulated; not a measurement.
{"formula": "Cs2RbNiBr6", "space_group": "P-3m1", "property": "electric field gradients and quadrupole couplings", "method": {"name": "r²SCAN+U+rVV10 (U = 2.4 eV on Ni)", "program": "our DFT code", "known_error": "In our tests on 74 crystals, none a known magnet or with a U, 83 quadrupole couplings lay typically 10% from the measured ones, but small ones can be far off, and in four salts with nearly degenerate d orbitals Fe's Mössbauer splittings were mostly 1.6 to 3 times too large."}, "notes": ["The gradients are for atoms at rest. Vzz is the tensor's principal value of largest size. A coupling is the size of eQVzz/h, for the isotope's tabulated quadrupole moment Q (Stone, IAEA, INDC(NDS)-0833, 2021).", "The gradient at Ni is less sure than the known error says. In our repeats of gradients over 0.3 × 10²¹ V/m² that passed our other checks, our DFT code's and VASP's sizes differed by over a quarter at 17 of 48 sites of Ni and 12 of 44 of Ir, against 4% of all others.", "The gradients are those of the magnetic state, whose order, uneven filling of the orbitals or slight distortion can give a site a gradient or an asymmetry that the structure's symmetry forbids. Where it makes a site's atoms differ, the largest is given. An NQR line leaves out the hyperfine field of that order, which would split it.", "The remaining notes are on the crystal's structure and ground state.", "r²SCAN+U+rVV10 can choose the wrong magnetic order, or give one to a crystal that really has none."], "caution": "Some of these results are doubtful; see the notes after them.", "structure": {"cell": {"a": 7.406, "c": 8.216}, "sites": [["Cs", "2d", "1/3", "2/3", 0.3324], ["Rb", "1a", 0, 0, 0], ["Ni", "1b", 0, 0, 0.5], ["Br", "6i", 0.1611, 0.8389, 0.6798]], "relaxed_in": "r²SCAN+U+rVV10 (U = 2.4 eV on Ni)", "starting_structure": "a calculated one from the Alexandria database"}, "values": {"sites": {"Cs": {"Vzz_1e21_V_per_m2": 6.27, "asymmetry": 0.0, "isotope": "133Cs", "quadrupole_coupling_size_MHz": 0.52, "highest_NQR_line_MHz": 0.111}, "Rb": {"Vzz_1e21_V_per_m2": -6.51, "asymmetry": 0.0, "isotope": "87Rb", "quadrupole_coupling_size_MHz": 21.0, "highest_NQR_line_MHz": 10.5}, "Ni": {"Vzz_1e21_V_per_m2": 0.14, "asymmetry": 0.0, "isotope": "61Ni", "quadrupole_coupling_size_MHz": 0.535, "highest_NQR_line_MHz": 0.267}, "Br": {"Vzz_1e21_V_per_m2": 31.4, "asymmetry": 0.01, "Vzz_axis": "towards a neighbouring Ni", "isotope": "79Br", "quadrupole_coupling_size_MHz": 234, "highest_NQR_line_MHz": 117}}}, "ground_state": {"method": "r²SCAN+U+rVV10", "program": "our DFT code", "energy_above_hull_meV_per_atom": 115, "magnetic_order": "ferromagnetic", "kind_of_order_is_decided_in_this_method": false}, "notes_on_the_results": {"notes": ["Among the atoms of Br, Vzz lies along 3 different directions.", "By Löwdin's projections, Br's p orbital along the axis of Vzz holds 1.67 electrons, and the two across it 1.88 each on average. These counts move charge from anions to cations, so they compare only between sites with like neighbours, and to about 0.03 electron. In our tests such counts followed large changes of a gradient, but not always those of about 10%.", "At Cs, Rb and Ni, a coarser mesh of k-points may change the gradient by up to a quarter, or by 0.04 × 10²¹ V/m² where it is small.", "The remaining notes are on the crystal's structure and ground state.", "The magnetic order is undecided, since the lowest states are too close to rank with confidence.", "The electrons with a U may settle in several states, and this is the lowest that a search found in this cell.", "The crystal comes out as a metal with its U, which suits insulators: a U favours moments, and an order of charges or orbitals that would open a gap can be missed."]}, "run_times": {"this_property": ["Our DFT code, r²SCAN+U+rVV10 single point with electric field gradients, 2 runs (10 atoms, spin-polarised): 88 s (486 k-points) and 1.9 min (1,152 k-points) on 16 vCPUs (Intel Xeon).", "Our DFT code, r²SCAN+U+rVV10 single point (10 atoms, 288 k-points, spin-polarised): 54 s on 16 vCPUs (Intel Xeon).", "Together these used 67 vCPU-minutes."]}}